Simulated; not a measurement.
{"formula": "Rb5Ce2Br12", "space_group": "C2/m", "property": "relaxed structure and formation energy", "method": {"name": "r²SCAN+U (U = 1 eV on Ce)", "program": "dft", "known_error": "On oxides and halides of Ce and uranium in our tests, it missed measured formation enthalpies by 0.04 eV per atom on average."}, "notes": ["A learned potential took the relaxation's first steps, and DFT finished it. No distortion of lower symmetry was looked for, except any that an order of spins or orbitals brings, so the crystal may be unstable against one.", "The hull is built from a list of measured and predicted phases of these elements, in the same method. Most of those were relaxed by a learned potential and then loosely by DFT, which in a few left the potential's cell as it was.", "The energies of the metals with a U, and of O₂, F₂ and Cl₂, each have a shift that is fitted to measured formation enthalpies.", "A label such as Rb1 counts that element's sites, in the structure's order.", "The formation energy is relative to bcc Rb, Ce's fitted energy and solid Br₂.", "Our list of phases has no other structure of this formula, so none was compared.", "The electrons with a U may settle in several states, and this is the lowest that a search found in this cell. The moment on Ce is the spin alone, without the orbital moment, which opposes the spin and is usually larger.", "r²SCAN+U can choose the wrong magnetic order, or give one to a crystal that really has none."], "caution": "Some of these results are doubtful; see the notes after them.", "structure": {"cell": {"a": 16.633, "b": 10.667, "c": 8.509, "beta": 103.4}, "sites": [["Rb", "2a", 0, 0, 0], ["Rb", "4i", 0.2491, 0, 0.4913], ["Rb", "4i", 0.3631, 0, 0.9801], ["Ce", "4h", 0, 0.2499, 0.5], ["Br", "4i", 0.0808, 0, 0.6614], ["Br", "4i", 0.4633, 0, 0.6689], ["Br", "8j", 0.1039, 0.2003, 0.2736], ["Br", "8j", 0.1555, 0.3027, 0.7256]], "relaxed_in": "r²SCAN+U (U = 1 eV on Ce)", "before_relaxation": {"source": "a calculated one from the Alexandria database", "space_group": "C2/m", "cell": {"a": 16.798, "b": 10.808, "c": 8.576, "beta": 102.62}, "sites": [["Rb", "2a", 0, 0, 0], ["Rb", "4i", 0.248, 0, 0.4856], ["Rb", "4i", 0.3683, 0, 0.9891], ["Ce", "4h", 0, 0.2469, 0.5], ["Br", "4i", 0.0795, 0, 0.6581], ["Br", "4i", 0.4612, 0, 0.666], ["Br", "8j", 0.1024, 0.201, 0.2723], ["Br", "8j", 0.1524, 0.3009, 0.7227]]}}, "values": {"formation_energy_eV_per_atom": -1.962, "energy_above_hull_meV_per_atom": 87, "band_gap_eV": 0.0, "states_at_fermi_level_per_eV_per_atom": 0.48, "unenhanced_sommerfeld_coefficient_mJ_per_K2_per_mol_of_atoms": 1.13, "density_g_per_cm3": 3.77, "volume_Å3_per_atom": 38.65, "magnetic_order": "ferromagnetic", "kind_of_order_is_decided_in_this_method": false, "net_moment_μB_per_formula_unit": 1.0, "dimensions_of_bonding": 3, "is_polar": false, "nearest_neighbours_Å": {"Ce–Br": 2.9, "Rb–Br": 3.33}, "neighbours": {"Rb1": "6 Br (4 at 3.33 and 2 at 3.45 Å)", "Rb2": "10 Br (6 at 3.42 to 3.53 and 4 at 4.24 to 4.27 Å) and 1 Rb at 4.15 Å", "Rb3": "6 Br at 3.34 to 3.97 Å", "Ce": "8 Br at 2.90 to 3.16 Å", "Br1": "2 Ce at 3.15 Å and 2 Rb at 3.44 and 3.45 Å", "Br2": "2 Ce at 3.16 Å and 3 Rb (1 at 3.44, 1 at 3.53 and 1 at 3.64 Å)", "Br3": "1 Ce at 2.92 Å and 4 Rb (2 at 3.33 to 3.43 and 2 at 3.97 to 4.24 Å)", "Br4": "1 Ce at 2.90 Å and 3 Rb (1 at 3.34, 1 at 3.42 and 1 at 4.27 Å)"}, "lowest_mixture_of_other_formulas": [{"formula": "Rb2CeBr5", "space_group": "Pnma", "share_of_atoms": 0.842, "formation_energy_eV_per_atom": -2.176, "structure_is_from": "the Materials Project"}, {"formula": "RbBr3", "space_group": "Pnma", "share_of_atoms": 0.105, "formation_energy_eV_per_atom": -1.064, "structure_is_by_analogy": true}, {"formula": "RbBr", "space_group": "Fm-3m", "share_of_atoms": 0.053, "formation_energy_eV_per_atom": -1.989, "structure_is_from": "the Materials Project"}], "energy_above_that_mixture_meV_per_atom": 87}, "notes_on_the_results": {"notes": ["The states at the Fermi level are averaged over about 0.1 eV. Its bands overlap so little that this average may be what gives it most of them, so they and the Sommerfeld coefficient are only rough.", "Through its 8 Br, Ce shares edges with 2 Ce. That count leaves out Rb.", "The magnetic order is undecided, since the lowest states are too close to rank with confidence.", "Occupations of the f shells' natural orbitals, out of 1 for each spin, with U = 1 eV on Ce: Ce, majority 0.62, 0.07, 0.05, 0.04, 0.03, 0.02, 0.01 and minority 0.05, 0.04, 0.03, 0.02 × 3, 0.01.", "Any gap is under 0.05 eV, as the valence and conduction bands touch or nearly do. They are at most 0.04 eV apart.", "The crystal comes out as a metal with its U, which suits insulators: a U favours moments, and an order of charges or orbitals that would open a gap can be missed."]}, "run_times": {"relaxation_and_ground_state": ["The learned potential PET-MAD, first guess at the structure, which DFT may not use (19 atoms): 13 s on 4 vCPUs (AMD EPYC).", "r²SCAN+U single point, 19 runs (spin-polarised): from 21 s (19 atoms, 30 k-points, light settings) to 5.5 min (76 atoms, 12 k-points, light settings) on 16 vCPUs (Intel Xeon), summing to 29 min.", "r²SCAN+U single point, 3 runs (19 atoms, light settings): from 34 s (9 k-points, spin-polarised) to 62 s (30 k-points) on 4 vCPUs (Intel Xeon), summing to 2.3 min.", "r²SCAN+U search for the lowest filling of the orbitals, 2 runs (19 atoms, 6 k-points, spin-polarised, light settings): 46 s to 11 min each on 4 vCPUs (Intel Xeon).", "r²SCAN+U relaxation, 5 runs (spin-polarised): from 6.1 min (19 atoms, 144 k-points, 2 steps) to 12 min (38 atoms, 72 k-points, 2 steps) on 16 vCPUs (Intel Xeon), summing to 45 min.", "r²SCAN+U single point with band energies, 2 runs (19 atoms, 144 k-points, spin-polarised): 2.9 min (bands at 37 k-points) and 3.8 min (bands at 118 k-points) on 16 vCPUs (Intel Xeon).", "Together these used 22 vCPU-hours."]}}